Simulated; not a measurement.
{"formula": "CrMnFeAl", "space_group": "R3m", "property": "orbital make-up of the electronic states", "method": {"name": "r²SCAN, with Löwdin's projections of the states", "program": "our DFT code", "known_error": "In our tests on 61 crystals, our DFT code and VASP agreed within 0.05 eV on a centre and 1 point on a share nine times in ten, but another choice of orbitals often changes a share by 10 to 60% of itself, and typically moves a centre by 0.1 eV, or by 0.3 for an early metal's d and 0.7 for a metal's p."}, "notes": ["Our DFT code projects the states on free atoms' orbitals, made orthogonal by Löwdin's method, and our own script averages over energy, so counts and shares are approximate.", "A shell's centre is the mean energy of the middle 80% of its filled states, over all its element's atoms, and its marks are the means around their 10% and 90% points. Its count includes its share of the bonds, so a formally empty shell has one too.", "Energies are from the Fermi level, and states are counted down to −12 eV, or −17 for Cr 3d and Al 3p. A shell may have gaps between its marks, so its centre is a mean and needn't be a level. Weight in a distant band can pull a mark far out, and the centre too.", "Densities of states are of both spins, and are converged to about 5%, except beside narrow peaks and in dips. Those at the Fermi level are averaged over about 0.1 eV, so beside a steep edge they take in its tail.", "The rest of the states lies in shells that aren't named, such as most elements' outer s, or in no orbital, as between the atoms. Most metals' empty p shells aren't projected on, so their neighbours' counts and shares take in part of that weight.", "The remaining notes are on the crystal's structure and ground state.", "r²SCAN puts the magnetic metals Cr, Fe and Co too low in energy beside many of their compounds, so one that has been made can seem unstable, most of all where that element is among its competing phases.", "r²SCAN can give a metal moments that are too large, or that the real one lacks, and can choose the wrong order."], "caution": "The crystal's structure or ground state is in some doubt; see the notes after the results.", "structure": {"cell": {"a": 4.186, "c": 10.203}, "sites": [["Cr", "3a", 0, 0, 0], ["Mn", "3a", 0, 0, 0.2636], ["Fe", "3a", 0, 0, 0.7729], ["Al", "3a", 0, 0, 0.5136]], "relaxed_in": "r²SCAN", "starting_structure": "a calculated one from the Open Quantum Materials Database"}, "values": {"filled_shells": {"Cr 3d": {"electrons_per_atom": 5.2, "centre_eV": -2.23, "lower_mark_eV": -4.4, "upper_mark_eV": -0.7}, "Mn 3d": {"electrons_per_atom": 5.7, "centre_eV": -2.88, "lower_mark_eV": -4.4, "upper_mark_eV": -1.0}, "Fe 3d": {"electrons_per_atom": 6.8, "centre_eV": -2.64, "lower_mark_eV": -4.4, "upper_mark_eV": -0.7}, "Al 3p": {"electrons_per_atom": 2.7, "centre_eV": -3.52, "lower_mark_eV": -6.1, "upper_mark_eV": -1.0}}, "states_at_the_fermi_level_per_eV_per_atom": 0.48, "mean_states_per_eV_per_atom_in_ranges_from_the_fermi_level": {"−1.5 to 0 eV": 0.85, "−0.3 to 0 eV": 0.27, "0 to 0.3 eV": 0.71, "0 to 1.5 eV": 0.86}, "shares_at_the_fermi_level_percent": {"Fe 3d": 34, "Mn 3d": 26, "Cr 3d": 24, "Al 3p": 7, "the rest": 10}, "states_at_the_fermi_level_per_eV_per_atom_of_its_element": {"Cr 3d": 0.46, "Mn 3d": 0.5, "Fe 3d": 0.66, "Al 3p": 0.13}}, "ground_state": {"method": "r²SCAN", "program": "our DFT code", "energy_above_hull_meV_per_atom": 160, "magnetic_order": "antiferromagnetic"}, "notes_on_the_results": {"notes": ["Within 1.5 eV of the Fermi level the density of states, per eV and atom and averaged over about 0.1 eV, is highest (1.31) at −0.65 eV. Within 1.5 eV of the Fermi level it is lowest (0.23) at −0.20 eV.", "The remaining notes are on the crystal's structure and ground state.", "The crystal's relaxation began in space group F-43m with 4 atoms in the primitive cell, and didn't keep that symmetry.", "Against the structure on which the magnetic orders were first compared, the lowest one's relaxation strains the crystal by up to 1.5% and shifts atoms by up to 0.13 Å."]}, "run_times": {"this_property": ["Our DFT code, r²SCAN single point with density of states (8 atoms, 10×10×10 k-mesh, 18×18×18 k-mesh for the density of states, spin-polarised): 52 s on 16 vCPUs (AMD EPYC)."]}}